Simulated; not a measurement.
{"property": "core-level binding energies and their shifts (XPS)", "surface": "TiN(111), with a full layer of NH in the places of the next N", "species": "NF3 (nitrogen trifluoride), after a reaction on the surface. It is split into F2HN (with H from the slab, with no bond to the surface) and F (bonded to the surface's Ti). Within the adsorbate 1 F–N bond opened. Within the slab 3 Ti–N and 1 N–H bonds opened.", "structure_from": "r²SCAN+rVV10 in our DFT code relaxed it, after a search with a learned potential. That search was for the whole adsorbate and met this product on the way, so other products may lie lower, and the barrier to it wasn't calculated. In that functional it lies at -2.99 eV from the clean slab and the free adsorbate.", "series": ["Core levels of the products of the adsorption of fluorinating gases on TiN(111), with a full layer of NH in the places of the next N, changing the gas", "Core levels of the products of the adsorption of the compounds MF3 on TiN(111), with a full layer of NH in the places of the next N, changing the central atom M", "Core levels of the products of the adsorption of NF3 on NHx-ended nitrides, changing the nitride", "Core levels of the products of the adsorption of NF3 on TiN(111), changing how the surface is ended"], "slab": "The slab was cut from the bulk crystal, with 7 atomic layers, of which 4 are Ti. The lowest 3 are held at the bulk's places. A held layer of O covers its back. Here its cell has 48 Ti, 49 N, 12 H, 12 O and 3 F in all, on 0.93 nm², which makes 1.08 of the added species per nm². The full, ordered layer is an idealised ending.", "definition": "A binding energy is the energy that takes one electron out of that atom's core shell, with the other electrons relaxed and the nuclei held, as in the main line of an X-ray photoelectron spectrum (XPS). It counts from the Fermi level. For a shift from a gas, the clean face's work function is added. A shift is this line less the other, so that a positive one is a higher binding energy. Its initial-state part is the change in the depth of the shell's Kohn–Sham level without a hole, and its final-state part is the rest, which is negative where the hole is better screened. Satellites, multiplets and vibrations are left out.", "method": "Plane-wave PAW DFT in VASP 6.6.1, in r²SCAN, RPBE and PBEsol, all on that one structure, with a cutoff of 450 eV, real-space projectors, Gaussian smearing of 0.15 eV, a shifted 3×3 mesh, and the Coulomb kernel cut off across the vacuum. The PAW files are Ti_sv, N_GW, H, O and F. Each energy is the difference of two self-consistent total energies, with and without the hole (ΔSCF). The hole is spherical and has no spin, and the rest of the core is frozen. The runs have no spin. The electron goes to the Fermi level. Our own classical correction, for a charge and its mirror image with the calculated dipole, takes out the repulsion of the hole's periodic images. Charges are Bader's, from critic2, and count the hole's own. They're only a rough guide to a shift, since a hole makes its atom's basin swell, and the border between two atoms of one element moves easily. So a species' gain of Bader electrons overstates what the hole draws from the slab, most of all where its atom is bonded to the surface. A bond here is a distance within about 0.4 Å of the sum of two covalent radii.", "scale": "The calculation gives only differences, so each functional is made to match one measured line of each element, which no shift depends on: F 1s at 694.31 eV in HF gas (as given by Beach, 1985); N 1s at 405.52 eV in NH3 gas (as given by Jana and Herbert, 2023); Ti 2p3/2 at 453.8 eV from the Fermi level in titanium (as given by the X-Ray Data Booklet).", "known_errors": "Our lab check was on faces of metals, clean and with atoms or small molecules. r²SCAN missed 19 measured shifts of the substrate's own top atoms by 0.07 eV on average, or 20% of their mean size (RPBE by 0.06 eV and PBEsol by 0.06 eV), and by 0.1 at most, and had the right sign in 15 of the 15 of 0.2 eV or more. It missed 34 binding energies by 0.20 eV on average, or 0.05% (RPBE by 0.26 eV and PBEsol by 0.27 eV), and by 0.7 at most. In a change of those from one species or surface to another it missed by 0.29 eV, or 23% of the changes' mean size. That met our own marks. It had no case like this one, with such a species on this sort of substrate, so these values' errors may be larger. The scale of Ti is set in a metallic crystal, and carries over to other materials less well. On such scales r²SCAN's binding energies of gases were off from measurements by -0.1 to +0.1 eV for Sn, -1.2 to -0.3 eV for Ti, -1.1 to -0.3 eV for Cr, +0.3 to +0.4 eV for Fe and +0.2 to +0.9 eV for Co (at most 0.3%), and no other element was tested. A distance between such a line and another element's has that error too, and shifts between like compounds should be surer. On the molecules by which we chose the PAW files, r²SCAN's shifts differed on average from those of all-electron PySCF, whose whole core relaxes, by 0.03 eV for F (3%; 8 molecules; 0.01 eV in the final-state part alone), 0.04 eV for N (1%; 8 molecules; 0.02 eV in the final-state part alone) and 0.09 eV for Ti (3%; 3 molecules; 0.10 eV in the final-state part alone). In tests on Al, Cu or Ru, a line moved by 0.02 eV on average and 0.07 at most with the holes twice as far apart, at the same coverage (6 holes, in PBEsol); by 0.01 eV on average and 0.02 at most with a finer k-mesh (6 holes, in PBEsol); by 0.04 eV on average and 0.14 at most with a cutoff of 600 eV and exact projectors (6 holes, in r²SCAN). At the top of a tall species the holes' distance moved one by 0.11 eV. No thicker slab of a metal was tested. No shift of a surface species from a free molecule was checked against measurements, and such a one also has the error of the face's vacuum level. The lines are for this coverage, and include the field of the species in the other cells. In three PBEsol tests outside metals, a quarter of the coverage moved a line by 0.14 to 0.37 eV, or 14 to 27% of the species' change to the vacuum level. A line also depends on its structure: bonds 0.02 Å shorter moved one molecule's Hf 4f by 0.22 eV.", "substrate": {"about": "Its own lines are of a hole in a supercell of 128 atoms of the bulk crystal, at the slab's calculated lattice. The scales' crystals have lattices of their own, so even a pure metal's line can differ a little from the one that sets its scale.", "binding_energy_eV": {"Ti 2p3/2": {"r²SCAN": 454.73, "RPBE": 454.75, "PBEsol": 454.76}, "N 1s": {"r²SCAN": 397.22, "RPBE": 397.22, "PBEsol": 397.43}}, "clean_face's_work_function_eV": {"r²SCAN": 2.43, "RPBE": 2.39, "PBEsol": 2.54}, "work_function_with_the_species_in_r²SCAN_eV": 4.01}, "lines": [{"line": "F 1s", "atom": "F1", "which_is": "F, bonded to Ti of the surface", "atoms_like_it_with_itself": 1, "bond_lengths_ang": {"surface Ti": [1.79]}, "height_over_the_clean_face's_outermost_heavy_atom_ang": 2.4, "binding_energy_eV": {"r²SCAN": 685.06, "RPBE": 684.91, "PBEsol": 684.95}, "shifts": [{"from": "free NF3's F bonded to N", "eV": {"r²SCAN": -7.3, "RPBE": -7.29, "PBEsol": -7.28}, "initial-state_part_in_r²SCAN_eV": -4.51, "final-state_part_in_r²SCAN_eV": -2.79}], "in_r²SCAN": {"bader_charge_without_and_with_the_hole_e": [-0.67, 0.02], "species'_gain_of_bader_electrons_with_the_hole": 0.33, "correction_for_the_hole's_images_already_included_eV": -0.12}}, {"line": "N 1s", "atom": "N2", "which_is": "N in F2HN (which has no bond to the surface), bonded to H and 2 F", "atoms_like_it_with_itself": 1, "bond_lengths_ang": {"H": [1.05], "F": [1.41, 1.42]}, "hydrogen_bonds": ["donated to N, 1.94 Å from the H"], "height_over_the_clean_face's_outermost_heavy_atom_ang": 2.8, "doubt": "The hole draws much of an electron from the slab, although its species has no bond to the surface. That state may be weak in a spectrum, whose main line would then lie higher.", "binding_energy_eV": {"r²SCAN": 402.53, "RPBE": 402.23, "PBEsol": 402.29}, "shifts": [{"from": "the substrate's own line", "eV": {"r²SCAN": 5.31, "RPBE": 5.01, "PBEsol": 4.85}, "initial-state_part_in_r²SCAN_eV": 4.23, "final-state_part_in_r²SCAN_eV": 1.08}, {"from": "free NF3's N bonded to 3 F", "eV": {"r²SCAN": -9.25, "RPBE": -9.27, "PBEsol": -9.3}, "initial-state_part_in_r²SCAN_eV": -5.01, "final-state_part_in_r²SCAN_eV": -4.24}], "in_r²SCAN": {"bader_charge_without_and_with_the_hole_e": [0.19, -0.15], "species'_gain_of_bader_electrons_with_the_hole": 0.88, "correction_for_the_hole's_images_already_included_eV": 0.0}}, {"line": "F 1s", "atom": "F3", "which_is": "F in F2HN (which has no bond to the surface), bonded to N", "atoms_like_it_with_itself": 2, "bond_lengths_ang": {"N": [1.42]}, "height_over_the_clean_face's_outermost_heavy_atom_ang": 2.7, "doubt": "The hole draws much of an electron from the slab, although its species has no bond to the surface. That state may be weak in a spectrum, whose main line would then lie higher.", "binding_energy_eV": {"r²SCAN": 686.53, "RPBE": 686.36, "PBEsol": 686.43}, "shifts": [{"from": "free NF3's F bonded to N", "eV": {"r²SCAN": -5.83, "RPBE": -5.85, "PBEsol": -5.8}, "initial-state_part_in_r²SCAN_eV": -2.52, "final-state_part_in_r²SCAN_eV": -3.31}], "in_r²SCAN": {"bader_charge_without_and_with_the_hole_e": [-0.38, 0.1], "species'_gain_of_bader_electrons_with_the_hole": 0.72, "correction_for_the_hole's_images_already_included_eV": -0.03}}, {"line": "Ti 2p3/2", "atom": "Ti4", "which_is": "surface Ti bonded to 3 N, and to F of the species", "atoms_like_it_with_itself": 1, "bond_lengths_ang": {"N": [1.85, 1.93, 1.93], "species F": [1.79]}, "height_over_the_clean_face's_outermost_heavy_atom_ang": 0.7, "binding_energy_eV": {"r²SCAN": 455.74, "RPBE": 455.6, "PBEsol": 455.54}, "shifts": [{"from": "the substrate's own line", "eV": {"r²SCAN": 1.01, "RPBE": 0.85, "PBEsol": 0.79}, "initial-state_part_in_r²SCAN_eV": 0.33, "final-state_part_in_r²SCAN_eV": 0.68}], "in_r²SCAN": {"bader_charge_without_and_with_the_hole_e": [2.11, 1.78], "correction_for_the_hole's_images_already_included_eV": 0.0}}, {"line": "N 1s", "atom": "N5", "which_is": "surface N bonded to 3 Ti", "atoms_like_it_with_itself": 1, "bond_lengths_ang": {"Ti": [1.85, 1.96, 1.96]}, "hydrogen_bonds": ["accepted from N, 1.94 Å from the H"], "height_over_the_clean_face's_outermost_heavy_atom_ang": 0.1, "binding_energy_eV": {"r²SCAN": 395.88, "RPBE": 395.85, "PBEsol": 396.07}, "shifts": [{"from": "the substrate's own line", "eV": {"r²SCAN": -1.33, "RPBE": -1.37, "PBEsol": -1.36}, "initial-state_part_in_r²SCAN_eV": -1.45, "final-state_part_in_r²SCAN_eV": 0.12}], "in_r²SCAN": {"bader_charge_without_and_with_the_hole_e": [-1.47, -1.28], "correction_for_the_hole's_images_already_included_eV": 0.0}}], "agreement_of_the_functionals": {"shifts_whose_sign_they_agree_on": 6, "shifts_whose_sign_they_disagree_on": 0, "their_mean_span": "0.14 eV, or 3% of the shifts' mean size"}, "clean_face's_top_atoms'_binding_energies_in_r²SCAN_eV": ["N bonded to H and 3 Ti, 0.0 Å deep: 396.56", "Ti bonded to 6 N, 1.1 Å deep: 454.92", "N bonded to 6 Ti, 2.3 Å deep: 397.12", "Ti bonded to 6 N, 3.5 Å deep: 454.71"], "structure": {"about": "In Å, with z along the outward normal. The atoms with lines are numbered, and the rest of the species and the slab's nearest atoms follow.", "cell_ang": [[10.347, 0.0, 0.0], [-5.174, 8.961, 0.0], [0.0, 0.0, 23.0]], "atoms": ["F1 0.00 0.00 0.00", "N2 -1.61 2.39 0.38", "F3 -2.15 3.70 0.25", "Ti4 0.02 -0.03 -1.79", "N5 -0.86 1.49 -2.36", "H -1.32 2.20 -0.61", "F -2.77 1.59 0.43", "N -0.88 -1.66 -2.30", "N 1.88 -0.06 -2.30", "Ti 0.04 2.83 -3.48", "Ti -2.46 1.39 -3.48", "H -0.83 4.44 -1.46", "H -3.47 2.89 -1.47", "H -1.16 -2.16 -1.46", "H 2.45 -0.07 -1.45", "H -3.41 -0.06 -1.44", "N -1.67 2.90 -4.75", "N -3.42 2.91 -2.48", "N -0.81 4.42 -2.48", "N 1.78 2.92 -2.46", "N -3.41 -0.08 -2.46", "N -1.73 -0.07 -4.79", "N 0.93 1.46 -4.79", "H -3.40 5.87 -1.45", "H 1.81 2.91 -1.44", "Ti -2.53 -1.53 -3.56", "Ti 2.60 1.42 -3.57", "Ti 2.59 -1.57 -3.56", "Ti 0.07 -3.03 -3.56", "N 0.92 -1.59 -4.77", "Ti -2.53 4.40 -3.51"]}, "run_times": ["the ground state of a slab in VASP, in PBEsol and then RPBE and then r²SCAN (124 atoms): 2,372 s on 16 vCPUs (Intel Xeon).", "a core hole of a slab in VASP, in PBEsol and then RPBE and then r²SCAN, 5 runs (124 atoms): 2,257 to 3,873 s each on 16 vCPUs (AMD EPYC, Intel Xeon)."]}